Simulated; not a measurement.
{"formula": "Y3NiAlS7", "space_group": "P6_3", "property": "magnetic ground state among collinear orders", "method": {"name": "r²SCAN", "program": "dft", "known_error": "On insulators without a U in our tests, it told rightly whether a magnet has a net moment or is an antiferromagnet in 124 of 135, missed measured ordered moments by 0.4 μB on average, and gave an order to 9 of 22 that really have none."}, "notes": ["The moments are spins alone, and a site's is that within a sphere whose radius is about 0.4 of its atom's shortest bond."], "caution": "Some of these results are doubtful; see the notes after them.", "values": {"magnetic_order": "antiferromagnetic", "kind_of_order_is_decided_in_this_method": true, "net_moment_μB_per_formula_unit": 0.0, "site_moments_μB": {"Ni": [1.37, -1.37]}, "list_of_orders": [{"order": "spins opposed in all of the Ni–Ni pairs at 3.08 Å and 2/3 at 9.57 Å", "energy_meV_per_magnetic_atom": -31}, {"order": "the ground state's order (spins opposed in all of the Ni–Ni pairs at 3.08 Å and none at 9.57 Å)", "energy_meV_per_magnetic_atom": -31}, {"order": "spins opposed in half of the Ni–Ni pairs at 3.08 Å and 2/3 at 9.57 Å", "energy_meV_per_magnetic_atom": -15.8}, {"order": "spins opposed in half of the Ni–Ni pairs at 3.08 Å and none at 9.57 Å", "energy_meV_per_magnetic_atom": -15.8}, {"order": "parallel spins", "energy_meV_per_magnetic_atom": 0}]}, "structure": {"cell": {"a": 9.577, "c": 6.148}, "sites": [["Y", "6c", 0.1545, 0.3769, 0], ["Ni", "2a", 0, 0, 0.3337], ["Al", "2b", "1/3", "2/3", 0.4258], ["S", "2b", "1/3", "2/3", 0.7882], ["S", "6c", 0.0906, 0.5693, 0.2717], ["S", "6c", 0.1003, 0.2315, 0.5944]], "relaxed_in": "r²SCAN", "starting_structure": "a calculated one from the Materials Project"}, "ground_state": {"method": "r²SCAN", "program": "dft", "energy_above_hull_meV_per_atom": 3}, "notes_on_the_results": {"notes": ["By their coarse meshes of k-points, the list's energies can be several meV off.", "Spins are opposed in all of the Ni–Ni pairs at 3.07 Å. The spins form alternating (001) layers, 3.1 Å apart.", "This is the lowest state found from seven collinear starts. The list's distances and energies, per Ni, are from rougher runs with fewer k-points, on the structure relaxed from parallel spins. With the two compared states relaxed and with the full k-points, this state lies 32 meV per Ni below parallel spins. The order that is lowest in the list has no final run to set against this one, so the pattern of the opposed spins is in doubt. The list leaves out further states, from −1.2 up.", "Without a U, the gap in r²SCAN of a compound with moments on an open d shell can be several times too narrow."]}}